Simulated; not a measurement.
{"formula": "BiInS2", "space_group": "P2_1/m", "property": "electric field gradients and quadrupole couplings", "method": {"name": "r²SCAN+rVV10", "program": "dft", "known_error": "These runs use's own PAW data, which differ from the ground state's."}, "notes": ["Spin–orbit coupling is left out, which can move the gradients at and beside Bi and In. In our tests it moved some heavy elements' by next to nothing, and Bi's in Bi₂Se₃ by over half."], "caution": "Some of these results are doubtful; see the notes after them.", "structure": {"cell": {"a": 6.354, "b": 4.013, "c": 8.981, "beta": 112.83}, "sites": [["Bi", "2e", 0.19, 0.25, 0.019], ["In", "2e", 0.7525, 0.25, 0.482], ["S", "2e", 0.1729, 0.25, 0.6822], ["S", "2e", 0.3162, 0.25, 0.3408]], "relaxed_in": "r²SCAN+rVV10", "starting_structure": "a calculated one from the Alexandria database"}, "values": {"sites": {"Bi": {"Vzz_1e21_V_per_m2": 90.3, "asymmetry": 0.14, "Vzz_axis": "towards a neighbouring S", "isotope": "209Bi", "quadrupole_coupling_size_MHz": 922, "highest_NQR_line_MHz": 153}, "In": {"Vzz_1e21_V_per_m2": -7.01, "asymmetry": 0.64, "isotope": "115In", "quadrupole_coupling_size_MHz": 131, "highest_NQR_line_MHz": 21.1}, "S1": {"Vzz_1e21_V_per_m2": -1.07, "asymmetry": 0.44, "isotope": "33S", "quadrupole_coupling_size_MHz": 1.8, "highest_NQR_line_MHz": 0.928}, "S2": {"Vzz_1e21_V_per_m2": 5.03, "asymmetry": 0.52, "isotope": "33S", "quadrupole_coupling_size_MHz": 8.44, "highest_NQR_line_MHz": 4.4}}}, "ground_state": {"method": "r²SCAN+rVV10", "program": "dft", "energy_above_hull_meV_per_atom": 23, "magnetic_order": "none"}, "notes_on_the_results": {"notes": ["The gradients are for atoms at rest. Vzz is the tensor's principal value of largest size. A coupling is the size of eQVzz/h, for the isotope's tabulated quadrupole moment Q (Stone, IAEA, INDC(NDS)-0833, 2021, and for Bi arXiv:2503.19488). A site's number counts its element's sites in the structure's order.", "By Löwdin's projections in the DFT code, Bi's p orbital along the axis of Vzz holds 0.67 electrons, and the two across it 1.04 each on average. These counts move charge from anions to cations, so they compare only between sites with like neighbours, and to about 0.03 electron. In our tests such counts followed large changes of a gradient, but not always those of about 10%.", "At In, S1 and S2, a coarser mesh of k-points may change the gradient by up to a quarter, or by 0.04 × 10²¹ V/m² where it is small.", "The remaining notes are on the crystal's structure and ground state.", "The ground state's bands, in r²SCAN+rVV10, touch or overlap only slightly, and that functional can close a real gap."]}, "run_times": {"this_property": ["r²SCAN+rVV10 single point with electric field gradients (8 atoms, 1,760 k-points): 2.1 min on 4 vCPUs (Intel Xeon).", "r²SCAN+rVV10 single point with electric field gradients on a coarser k-mesh as a check (8 atoms, 968 k-points): 98 s on 4 vCPUs (Intel Xeon).", "r²SCAN+rVV10 single point (8 atoms, 180 k-points): 17 s on 4 vCPUs (AMD EPYC).", "Together these used 16 vCPU-minutes."]}}